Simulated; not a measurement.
{"formula": "Ti8Nb6Al", "space_group": "R-3", "property": "magnetic ground state among collinear orders", "method": {"name": "r²SCAN", "program": "dft", "known_error": "On metals with no moment on V to Ni or in an f shell in our tests, it told rightly whether a magnet has a net moment or is an antiferromagnet in 4 of 7, gave moments to 7 of 18 that have no magnetic order, and made weak magnets' moments several times too large. Its competing phases and elements may have used any of our builds. Put on one zero, their energies agreed within 0.13 meV per atom in nine of ten, but about one magnetic run in fifty ended in another state."}, "notes": ["The moments are spins alone, and a site's is that within a sphere whose radius is about 0.4 of its atom's shortest bond.", "A label such as Ti1 counts that element's sites, in the structure's order."], "values": {"magnetic_order": "antiferromagnetic", "kind_of_order_is_decided_in_this_method": false, "net_moment_μB_per_formula_unit": 0.0, "site_moments_μB": {"Ti1": [0.16, -0.16], "Ti2": [0.2, -0.2], "Nb": [0.03, -0.03]}}, "structure": {"cell": {"a": 7.387, "c": 16.62}, "sites": [["Ti", "6c", 0, 0, 0.4197], ["Ti", "18f", 0.0549, 0.2602, 0.1298], ["Nb", "18f", 0.0101, 0.7674, 0.7086], ["Al", "3a", 0, 0, 0]], "relaxed_in": "r²SCAN", "starting_structure": "a calculated one from the Alexandria database"}, "ground_state": {"method": "r²SCAN", "program": "dft", "energy_above_hull_meV_per_atom": 78}, "notes_on_the_results": {"notes": ["The magnetic order is undecided, since the lowest states are too close to rank with confidence. The values are for one of them. Spins are opposed in all of the Ti1–Ti1 pairs at 2.67 Å and in none of the Ti1–Ti2 pairs at 2.76 Å. Only some starts reach its moments, and DFT often gives such a metal moments that the real one lacks, so this one's may not be real.", "This is the lowest state found from 12 collinear starts. With the full k-points, and relaxed only where that promised a gain, this state lies 0.3 meV per Ti below the state without moments. Relaxing this order promised next to no gain, so its structure is the one to which the parallel start relaxed."]}}